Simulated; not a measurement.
{"formula": "Sr5CaMg", "space_group": "P4/mmm", "property": "orbital make-up of the electronic states", "method": {"name": "r²SCAN, with Löwdin's projections of the states", "program": "our DFT code", "known_error": "In our tests on 61 crystals, our DFT code and VASP agreed within 0.05 eV on a centre and 1 point on a share nine times in ten, but another choice of orbitals often changes a share by 10 to 60% of itself, and typically moves a centre by 0.1 eV, or by 0.3 for an early metal's d and 0.7 for a metal's p."}, "notes": ["Our DFT code projects the states on free atoms' orbitals, made orthogonal by Löwdin's method, and our own script averages over energy, so counts and shares are approximate.", "Densities of states are of both spins, and are converged to about 5%, except beside narrow peaks and in dips. Those at the Fermi level are averaged over about 0.1 eV, so beside a steep edge they take in its tail.", "The rest of the states lies in shells that aren't named, such as most elements' outer s, or in no orbital, as between the atoms. Most metals' empty p shells aren't projected on, so their neighbours' counts and shares take in part of that weight.", "The empty d shells of Sr and Ca are projected on for the shares, and not for the counts.", "The d shells of Sr and Ca are wide enough to take in part of the neighbours' states, so their weight at the Fermi level can be too high."], "caution": "The crystal's structure or ground state is in some doubt; see the notes after the results.", "structure": {"cell": {"a": 5.836, "c": 10.519}, "sites": [["Sr", "1a", 0, 0, 0], ["Sr", "4i", 0, 0.5, 0.2999], ["Ca", "1c", 0.5, 0.5, 0], ["Mg", "1b", 0, 0, 0.5]], "relaxed_in": "r²SCAN", "starting_structure": "a calculated one from the Alexandria database"}, "values": {"states_at_the_fermi_level_per_eV_per_atom": 0.73, "mean_states_per_eV_per_atom_in_ranges_from_the_fermi_level": {"−1.5 to 0 eV": 0.81, "−0.3 to 0 eV": 0.96, "0 to 0.3 eV": 0.69, "0 to 1.5 eV": 1.38}, "shares_at_the_fermi_level_percent": {"Sr 4d": 65, "Ca 3d": 6, "the rest": 29}, "states_at_the_fermi_level_per_eV_per_atom_of_its_element": {"Sr 4d": 0.66, "Ca 3d": 0.32}}, "ground_state": {"method": "r²SCAN", "program": "our DFT code", "energy_above_hull_meV_per_atom": 97, "magnetic_order": "antiferromagnetic"}, "notes_on_the_results": {"notes": ["This analysis names no shell of its elements.", "Within 1.5 eV of the Fermi level the density of states, per eV and atom and averaged over about 0.1 eV, is highest (1.76) at +1.10 eV. Within 1.5 eV of the Fermi level it is lowest (0.62) at +0.10 eV.", "The remaining notes are on the crystal's structure and ground state.", "DFT often gives a metal weak moments that the real one lacks, so this one's may not be real."]}, "run_times": {"this_property": ["Our DFT code, r²SCAN single point with density of states, 2 runs (14 atoms, 108 k-points, 484-point k-mesh for the density of states, spin-polarised): 2.1 to 5.6 min each on 16 vCPUs (Intel Xeon)."]}}